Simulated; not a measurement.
{"formula": "MnSn", "space_group": "P6_3/mmc", "property": "a calculation that gave no result", "of": {"calculation": "magnetocrystalline anisotropy", "settings": {"functional": "r2SCAN", "self-consistent": false}}, "method": {"name": "magnetocrystalline anisotropy, for the crystal as relaxed in r²SCAN", "program": "dft"}, "notes": ["The remaining notes are on the crystal's structure and ground state.", "r²SCAN puts grey tin, the reference for Sn, about 0.1 eV per atom too far below white tin, the metal (against the real difference in Mehl et al., arXiv:2010.07168). So a metal's formation energy can be about 0.1 eV too high for each Sn atom, as our fit to measured intermetallics also finds, with a wide scatter. That changes its energy above the hull only where elemental Sn is a competing phase.", "r²SCAN can give a metal moments that are too large, or that the real one lacks, and can choose the wrong order.", "r²SCAN's large moments on Mn made several metals' volumes over 5% too large in our tests."], "caution": "The crystal's structure or ground state is in some doubt; see the notes after the results.", "structure": {"cell": {"a": 4.027, "c": 5.919}, "sites": [["Mn", "2a", 0, 0, 0], ["Sn", "2c", "1/3", "2/3", 0.25]], "relaxed_in": "r²SCAN", "starting_structure": "a calculated one from the Open Quantum Materials Database"}, "ground_state": {"method": "r²SCAN", "program": "dft", "energy_above_hull_meV_per_atom": 65, "magnetic_order": "ferromagnetic", "kind_of_order_is_decided_in_this_method": false}, "notes_on_the_results": {"notes": ["The anisotropy is not settled, since the spins' response to spin–orbit coupling comes out unstable. An unstable response may be the method's fault, or the calculated collinear order may be no minimum.", "The remaining notes are on the crystal's structure and ground state.", "The crystal's relaxation began in space group Pnma with 8 atoms in the primitive cell, and ended within 0.03 Å of the higher symmetry of space group P6_3/mmc.", "Another structure of this formula, one built by analogy with a form of FeSn, in space group P6/mmm, lies 55 meV per atom below the crystal.", "The magnetic order is undecided, since the lowest states are too close to rank with confidence."]}, "run_times": {"this_calculation": ["r²SCAN single point with force-theorem magnetic anisotropy, stopped by an error, 3 runs (8 atoms, 256 k-points, spin-polarised): 38 to 96 s each on 16 vCPUs (Intel Xeon), summing to 3.1 min."]}}